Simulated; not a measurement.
{"formula": "CaCuCo2F8", "space_group": "Cmmm", "property": "effective masses", "method": {"name": "r²SCAN+U without spin–orbit coupling or phonons, as the bare bands' conductivity masses, averaged over each edge's carriers at 300 K", "program": "The DFT code and BoltzTraP2 26.3.1"}, "notes": ["A carrier's mass is the harmonic mean over directions.", "The distance to the next band is the least at one k-point, among the states within 0.1 eV of the edge.", "The moments are held in their order, which a real crystal may have lost at 300 K. Another order, even of nearly the same energy, can halve or double a heavy mass.", "Values are capped at 50 mₑ. A heavier mass is only rough, and the interpolation's noise can make it far too light.", "These masses can depend strongly on the U, and with the same U two codes differed by a quarter in one of our tests. Real carriers in such a crystal may hop as small polarons, which are left out.", "The remaining notes are on the crystal's structure and ground state.", "r²SCAN+U can choose the wrong magnetic order, or give one to a crystal that really has none."], "caution": "Some of these results are doubtful; see the notes after them.", "values": {"electron_mass_mₑ": 33, "electron_masses_by_direction_mₑ": {"along a": 11, "along c": "over 50", "along b": "over 50"}, "electron_density_of_states_mass_mₑ": 22, "effective_density_of_conduction_states_at_300_K_per_cm3": 2.5e+21, "distance_to_the_next_conduction_band_of_its_spin_eV": 2.45, "hole_mass_mₑ": 7.6, "hole_masses_by_direction_mₑ": {"along b": 2.7, "along a": "over 50", "along c": "over 50"}, "hole_density_of_states_mass_mₑ": 13, "effective_density_of_valence_states_at_300_K_per_cm3": 1.1e+21, "distance_to_the_next_valence_band_of_its_spin_eV": 0.29}, "structure": {"cell": {"a": 6.746, "b": 7.016, "c": 6.429}, "sites": [["Ca", "2a", 0, 0, 0], ["Cu", "2d", 0, 0, 0.5], ["Co", "4l", 0, 0.5, 0.2607], ["F", "4i", 0, 0.3211, 0], ["F", "4j", 0, 0.3132, 0.5], ["F", "8o", 0.1975, 0, 0.2778]], "relaxed_in": "r²SCAN+U (U = 2.3 eV on Co)", "starting_structure": "a calculated one from the Alexandria database"}, "ground_state": {"method": "r²SCAN+U", "program": "dft", "energy_above_hull_meV_per_atom": 60, "magnetic_order": "antiferromagnetic"}, "notes_on_the_results": {"notes": ["Electrons: 11.1 mₑ along a, 2900 along c and 6300 along b, with a harmonic mean of 33.0. Their density-of-states mass, with all bands and valleys, is 21.5 mₑ. At the edge's own wavevector, the next band of its spin lies 2.52 eV higher. Among the states within 0.1 eV of the edge, that vertical distance falls to about 2.45 eV.", "Holes: 2.67 mₑ along b, 63 along a and 220 along c, with a harmonic mean of 7.61. Their density-of-states mass, with all bands and valleys, is 12.5 mₑ. At the edge's own wavevector, the next band of its spin lies 0.45 eV lower. Among the states within 0.1 eV of the edge, that vertical distance falls to about 0.29 eV.", "The gap of these bands, 1.04 eV, is well under HSE06's, 3.32, but HSE06 can overstate the gaps of such compounds, so either may be the nearer.", "The magnetic cell is twice as large as the crystal's primitive cell. That folds the bands, so the next band can be the same one, brought from another wavevector.", "The remaining notes are on the crystal's structure and ground state.", "The crystal has moments on Cu, which has no U, and in our tests on such compounds the gap in r²SCAN+U was typically a third of HSE06's."], "on_the_method": {"known_error": "We have no test on magnets or on bands as narrow as its electrons' and holes', whose masses depend strongly on the functional and the U, and whose real carriers often hop as small polarons."}}, "run_times": {"this_property": ["r²SCAN+U single point with band energies, 5 runs (24 atoms, 128 k-points, spin-polarised): from 14 s (bands at 1 k-point) to 1.7 min (bands at 320 k-points) on 16 vCPUs (AMD EPYC), summing to 4.9 min.", "BoltzTraP2, band interpolation and Boltzmann transport (24 atoms, 8 bands, 201 irreducible k-points): 5 s on 4 vCPUs (AMD EPYC).", "Together these used 79 vCPU-minutes."]}}